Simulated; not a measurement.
{"formula": "MgCdMnTe3", "space_group": "P3m1", "property": "relaxed structure and formation energy", "method": {"name": "r²SCAN+rVV10", "program": "dft"}, "notes": ["A learned potential took the relaxation's first steps, and DFT finished it. No distortion of lower symmetry was looked for, except any that an order of spins or orbitals brings, so the crystal may be unstable against one.", "The values with spin–orbit coupling rest on a further run, with no atom moved and the spins started along c. All the others leave it out.", "The hull is built from a list of measured and predicted phases of these elements, in the same method. Most of those were relaxed by a learned potential and then loosely by DFT, which in a few left the potential's cell as it was.", "In our tests the cohesive energies of 22 transition metals missed by 0.4 eV per atom on average, and a compound carries its elements' errors in proportion.", "A label such as Te1 counts that element's sites, in the structure's order.", "Our list of phases has no other structure of this formula, so none was compared.", "A non-collinear magnetic order, of which none was calculated, may be lower.", "Its gap is called direct or indirect in the zone of the magnetic cell, which is twice as large as the crystal's primitive cell and folds its bands.", "Without a U, the gap in r²SCAN+rVV10 of a compound with moments on an open d shell can be several times too narrow.", "With spin–orbit coupling a gap in r²SCAN+rVV10 is usually too narrow, so it needn't be nearer the real one than the gap without.", "r²SCAN+rVV10 can choose the wrong magnetic order, or give one to a crystal that really has none."], "caution": "Some of these results are doubtful; see the notes after them.", "structure": {"cell": {"a": 4.539, "c": 11.095}, "sites": [["Mg", "1a", 0, 0, 0], ["Cd", "1b", "1/3", "2/3", 0.342], ["Mn", "1c", "2/3", "1/3", 0.6702], ["Te", "1a", 0, 0, 0.251], ["Te", "1b", "1/3", "2/3", 0.5963], ["Te", "1c", "2/3", "1/3", 0.9163]], "relaxed_in": "r²SCAN+rVV10", "before_relaxation": {"source": "a calculated one, made by putting other elements into a structure from the Materials Project or the Crystallography Open Database and relaxing it with the learned potential PET-OMat", "space_group": "P3m1", "cell": {"a": 4.608, "c": 11.182}, "sites": [["Mg", "1a", 0, 0, 0], ["Cd", "1b", "1/3", "2/3", 0.3432], ["Mn", "1c", "2/3", "1/3", 0.6721], ["Te", "1a", 0, 0, 0.2519], ["Te", "1b", "1/3", "2/3", 0.5995], ["Te", "1c", "2/3", "1/3", 0.9166]]}}, "values": {"formation_energy_eV_per_atom": -0.688, "energy_above_hull_meV_per_atom": 17, "cohesive_energy_eV_per_atom": 3.04, "band_gap_eV": 2.05, "gap_is_direct": true, "least_direct_gap_eV": 2.05, "density_g_per_cm3": 4.82, "volume_Å3_per_atom": 32.99, "magnetic_order": "antiferromagnetic", "kind_of_order_is_decided_in_this_method": true, "net_moment_μB_per_formula_unit": 0.0, "formation_energy_with_spin_orbit_eV_per_atom": -0.679, "band_gap_with_spin_orbit_eV": 1.87, "dimensions_of_bonding": 3, "is_polar": true, "nearest_neighbours_Å": {"Mn–Te": 2.73, "Mg–Te": 2.78, "Cd–Te": 2.81}, "neighbours": {"Mg": "4 Te at 2.78 Å [MgTe₄ tetrahedron]", "Cd": "4 Te (3 at 2.81 and 1 at 2.82 Å) [CdTe₄ tetrahedron]", "Mn": "4 Te (1 at 2.73 and 3 at 2.75 Å) [MnTe₄ tetrahedron]", "Te1": "1 Mg at 2.78 Å and 3 Cd at 2.81 Å", "Te2": "3 Mn at 2.75 Å and 1 Cd at 2.82 Å", "Te3": "1 Mn at 2.73 Å and 3 Mg at 2.78 Å"}, "lowest_mixture_of_other_formulas": [{"formula": "CdTe", "space_group": "F-43m", "share_of_atoms": 0.333, "formation_energy_eV_per_atom": -0.517, "structure_is_from": "the Materials Project"}, {"formula": "MgTe", "space_group": "P6_3mc", "share_of_atoms": 0.333, "formation_energy_eV_per_atom": -1.029, "structure_is_from": "the Materials Project"}, {"formula": "MnTe", "space_group": "P4/nmm", "share_of_atoms": 0.333, "formation_energy_eV_per_atom": -0.568, "structure_is_from": "our own calculations"}], "energy_above_that_mixture_meV_per_atom": 17}, "notes_on_the_results": {"notes": ["Through its 4 Te, Mg shares corners with 6 Mg (Mg–Te–Mg 109°), 3 Cd and 3 Mn. Through its 4 Te, Cd shares corners with 3 Mg, 6 Cd (Cd–Te–Cd 108°) and 3 Mn. Through its 4 Te, Mn shares corners with 3 Mg, 3 Cd and 6 Mn (Mn–Te–Mn 111°).", "The formation energy is relative to hcp Mg, hcp Cd, antiferromagnetic δ-Mn (lower in r²SCAN+rVV10 than its usual form) and trigonal Te.", "The MnTe in the mixture lies 12 meV per atom below its usual form, which is in space group P6_3/mmc (COD 1537607).", "In its magnetic order, a distortion strains the crystal by up to 0.2%, which is averaged out in the structure that is given."], "on_the_method": {"known_error": "On compounds with a large volume per atom in our tests, it missed measured formation enthalpies by 0.06 eV per atom and volumes by 1.7% on average. Its competing phases and elements may have used any of our builds. Put on one zero, their energies agreed within 0.13 meV per atom in nine of ten, but about one magnetic run in fifty ended in another state."}}, "run_times": {"relaxation_and_ground_state": ["r²SCAN+rVV10 single point, 8 runs (spin-polarised): from 9 s (6 atoms, 36 k-points, light settings) to 23 s (12 atoms, 18 k-points, light settings) on 4 vCPUs, summing to 2.0 min.", "r²SCAN+rVV10 single point (12 atoms, 96 k-points, spin-polarised): 13 s on 16 vCPUs (AMD EPYC).", "r²SCAN+rVV10 relaxation (6 atoms, 50 k-points, spin-polarised, 5 steps): 16 s on 4 vCPUs (AMD EPYC).", "r²SCAN+rVV10 relaxation (12 atoms, 24 k-points, spin-polarised, 5 steps): 10 s on 16 vCPUs (AMD EPYC).", "r²SCAN+rVV10 single point with band energies, 4 runs (12 atoms, spin-polarised): from 7 s (16 k-points, bands at 13 k-points) to 23 s (96 k-points, bands at 81 k-points) on 16 vCPUs, summing to 66 s.", "r²SCAN+rVV10+SOC single point with band energies, 2 runs (12 atoms, 16 k-points): 18 s (bands at 13 k-points) and 19 s (with a search for the band edges over many further k-points) on 16 vCPUs (AMD EPYC).", "Together these used 43 vCPU-minutes."]}}